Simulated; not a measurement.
{"formula": "TlZrF5", "space_group": "P2_1/c", "property": "phonon spectrum", "method": {"name": "harmonic phonons by finite displacements in r²SCAN", "program": "The DFT code for the forces and phonopy 4.13 for the interpolation, with our own scripts for the force constants and sums", "known_error": "In our tests of r²SCAN on insulators without moments, the highest optical frequency at Γ, without any longitudinal shift, was typically 1.3% from the measured one (91 crystals) and the entropy at 298 K 1.2% (62), with nine in ten within about 6 and 4%, but one soft polar mode was 30% too low."}, "notes": ["The force constants are from frozen waves at 8 distinct wavevectors, on a superlattice that is at least 14 Å across.", "The LO–TO splitting is from Born charges and ε∞ found by perturbation theory with r²SCAN.", "The sums over the modes are given whether or not the crystal survives to each temperature, and leave out anharmonicity and thermal expansion.", "An instability between the calculated wavevectors could be missed, as could a weak one to a uniform strain.", "The Debye temperature is that of a Debye spectrum with the same mean frequency, and can lie far from the usual one, which rests on the sound waves.", "Wavevectors q are in the reciprocal axes of the conventional cell.", "The vibrations are calculated without spin–orbit coupling, which can shift them with such heavy atoms.", "The remaining notes are on the crystal's structure and ground state.", "The gap of a halide in r²SCAN is typically 25 to 35% too narrow, by our tests.", "With spin–orbit coupling a gap in r²SCAN is usually too narrow, so it needn't be nearer the real one than the gap without."], "caution": "Some of these results are doubtful; see the notes after them.", "values": {"has_imaginary_modes": null, "highest_frequency_cm-1": 616, "optical_frequencies_at_gamma_cm-1": [14, 22, 22, 32, 32, 37, 41, 42, 46, 47, 48, 50, 56, 69, 77, 87, 87, 96, 116, 128, 128, 143, 146, 149, 151, 163, 166, 166, 177, 182, 184, 186, 190, 192, 199, 201, 216, 217, 231, 236, 241, 244, 246, 248, 251, 264, 270, 284, 286, 287, 289, 296, 299, 305, 318, 326, 343, 347, 375, 380, 381, 385, 385, 403, 429, 446, 448, 448, 451, 457, 457, 458, 464, 464, 465, 470, 480, 511, 574, 577, 615], "frequencies_at_zone_boundary_cm-1": {"q = (0, 0, 1/2)": [14, 14, 28, 28, 32, 32, 38, 38, 41, 41, 49, 49, 65, 65, 71, 71, 82, 82, 97, 97, 110, 110, 128, 128, 137, 137, 143, 143, 155, 155, 160, 160, 189, 189, 198, 198, 206, 206, 213, 213, 219, 219, 231, 231, 240, 240, 246, 246, 273, 273, 288, 288, 292, 292, 302, 302, 311, 311, 344, 344, 363, 363, 381, 381, 384, 384, 424, 424, 438, 438, 448, 448, 455, 455, 462, 462, 475, 475, 494, 494, 567, 567, 601, 601], "q = (1/2, 0, 0)": [15, 17, 18, 19, 22, 24, 37, 39, 40, 43, 43, 50, 50, 52, 54, 78, 83, 85, 90, 91, 101, 119, 120, 135, 138, 139, 145, 145, 164, 166, 168, 169, 178, 183, 186, 192, 193, 199, 206, 215, 217, 223, 236, 242, 245, 246, 248, 252, 266, 271, 283, 286, 287, 291, 292, 299, 315, 321, 328, 342, 345, 377, 379, 381, 386, 386, 403, 434, 444, 448, 450, 455, 457, 458, 458, 458, 464, 468, 478, 507, 575, 576, 586, 616], "q = (1/2, 0, 1/2)": [18, 18, 21, 21, 36, 36, 40, 40, 42, 42, 49, 49, 57, 57, 71, 71, 88, 88, 103, 103, 110, 110, 128, 128, 134, 134, 143, 143, 150, 150, 160, 160, 190, 190, 194, 194, 206, 206, 211, 211, 221, 221, 230, 230, 243, 243, 246, 246, 269, 269, 289, 289, 295, 295, 305, 305, 318, 318, 340, 340, 364, 364, 370, 370, 384, 384, 425, 425, 442, 442, 445, 445, 456, 456, 458, 458, 469, 469, 509, 509, 564, 564, 600, 600], "q = (0, 1/2, 0)": [20, 20, 21, 21, 30, 30, 38, 38, 43, 43, 49, 49, 60, 60, 71, 71, 86, 86, 92, 92, 112, 112, 130, 130, 135, 135, 143, 143, 160, 160, 163, 163, 190, 190, 195, 195, 205, 205, 214, 214, 220, 220, 230, 230, 237, 237, 253, 253, 268, 268, 286, 286, 299, 299, 308, 308, 318, 318, 338, 338, 363, 363, 383, 383, 386, 386, 422, 422, 442, 442, 448, 448, 456, 456, 462, 462, 473, 473, 478, 478, 571, 571, 602, 602], "q = (1/2, 1/2, 0)": [20, 20, 26, 26, 31, 31, 35, 35, 45, 45, 54, 54, 62, 62, 69, 69, 90, 90, 96, 96, 115, 115, 124, 124, 133, 133, 137, 137, 152, 152, 160, 160, 191, 191, 198, 198, 202, 202, 214, 214, 223, 223, 228, 228, 236, 236, 253, 253, 266, 266, 286, 286, 297, 297, 300, 300, 318, 318, 341, 341, 363, 363, 370, 370, 385, 385, 425, 425, 439, 439, 442, 442, 453, 453, 461, 461, 472, 472, 517, 517, 563, 563, 599, 599], "q = (0, 1/2, 1/2)": [23, 23, 27, 27, 34, 34, 36, 36, 46, 46, 49, 49, 57, 57, 77, 77, 92, 92, 93, 93, 96, 96, 120, 120, 147, 147, 151, 151, 162, 162, 164, 164, 190, 190, 196, 196, 200, 200, 205, 205, 221, 221, 223, 223, 236, 236, 266, 266, 272, 272, 275, 275, 298, 298, 304, 304, 318, 318, 332, 332, 366, 366, 384, 384, 391, 391, 424, 424, 433, 433, 446, 446, 453, 453, 457, 457, 478, 478, 484, 484, 580, 580, 599, 599], "q = (1/2, 1/2, 1/2)": [24, 24, 26, 26, 34, 34, 37, 37, 38, 38, 42, 42, 57, 57, 72, 72, 92, 92, 93, 93, 97, 97, 120, 120, 143, 143, 148, 148, 154, 154, 170, 170, 187, 187, 196, 196, 200, 200, 204, 204, 223, 223, 223, 223, 238, 238, 266, 266, 270, 270, 276, 276, 304, 304, 306, 306, 321, 321, 330, 330, 363, 363, 381, 381, 385, 385, 426, 426, 436, 436, 446, 446, 451, 451, 458, 458, 484, 484, 484, 484, 580, 580, 597, 597]}, "dispersion_cm-1": {"(ζ, 0, 0)": {"ζ = 0": [0, 0, 0, 14, 22, 22, 32, 32, 37, 41, 42, 46, 47, 50, 52, 56, 77, 87, 87, 96, 107, 116, 128, 128, 143, 146, 149, 151, 163, 166, 167, 177, 182, 184, 186, 190, 192, 199, 201, 216, 218, 231, 236, 241, 244, 246, 248, 251, 264, 270, 284, 286, 288, 289, 296, 299, 312, 318, 326, 343, 347, 375, 380, 381, 385, 385, 403, 429, 448, 448, 448, 451, 457, 458, 461, 464, 464, 470, 480, 511, 574, 577, 583, 615], "ζ = 1/4*": [9, 12, 16, 21, 23, 26, 34, 37, 39, 42, 46, 47, 48, 50, 55, 57, 80, 87, 94, 95, 100, 117, 122, 130, 141, 144, 144, 150, 163, 166, 167, 176, 181, 182, 186, 191, 192, 200, 202, 216, 217, 226, 236, 242, 245, 246, 248, 251, 266, 273, 285, 285, 287, 291, 294, 299, 313, 316, 328, 342, 346, 377, 378, 380, 385, 386, 403, 432, 445, 447, 451, 456, 457, 458, 460, 463, 465, 465, 478, 509, 574, 577, 585, 616], "ζ = 1/2": [15, 17, 18, 19, 22, 24, 37, 39, 40, 43, 43, 50, 50, 52, 54, 78, 83, 85, 90, 91, 101, 119, 120, 135, 138, 139, 145, 145, 164, 166, 168, 169, 178, 183, 186, 192, 193, 199, 206, 215, 217, 223, 236, 242, 245, 246, 248, 252, 266, 271, 283, 286, 287, 291, 292, 299, 315, 321, 328, 342, 345, 377, 379, 381, 386, 386, 403, 434, 444, 448, 450, 455, 457, 458, 458, 458, 464, 468, 478, 507, 575, 576, 586, 616]}, "(0, ζ, 0)": {"ζ = 0": [0, 0, 0, 14, 22, 32, 32, 32, 37, 41, 42, 46, 48, 50, 52, 56, 69, 77, 87, 87, 97, 116, 128, 135, 143, 149, 151, 156, 163, 166, 166, 177, 182, 184, 186, 190, 192, 199, 201, 217, 231, 236, 241, 243, 246, 248, 251, 259, 266, 270, 284, 287, 289, 296, 299, 305, 317, 326, 328, 344, 347, 375, 380, 385, 385, 387, 403, 429, 446, 448, 448, 451, 457, 458, 464, 464, 465, 470, 480, 511, 540, 577, 580, 615], "ζ = 1/4*": [11, 17, 19, 21, 27, 31, 34, 39, 43, 46, 46, 50, 54, 54, 58, 67, 78, 80, 86, 92, 93, 117, 123, 135, 139, 143, 147, 152, 156, 160, 175, 176, 180, 187, 193, 197, 198, 202, 202, 215, 219, 230, 233, 237, 243, 245, 255, 260, 266, 271, 275, 291, 295, 298, 304, 309, 314, 325, 327, 343, 351, 375, 383, 384, 385, 386, 407, 430, 441, 445, 446, 451, 458, 459, 460, 463, 466, 473, 479, 493, 556, 576, 587, 612], "ζ = 1/2": [20, 20, 21, 21, 30, 30, 38, 38, 43, 43, 49, 49, 60, 60, 71, 71, 86, 86, 92, 92, 112, 112, 130, 130, 135, 135, 143, 143, 160, 160, 163, 163, 190, 190, 195, 195, 205, 205, 214, 214, 220, 220, 230, 230, 237, 237, 253, 253, 268, 268, 286, 286, 299, 299, 308, 308, 318, 318, 338, 338, 363, 363, 383, 383, 386, 386, 422, 422, 442, 442, 448, 448, 456, 456, 462, 462, 473, 473, 478, 478, 571, 571, 602, 602]}, "(0, 0, ζ)": {"ζ = 0": [0, 0, 0, 14, 22, 22, 32, 37, 41, 42, 42, 46, 47, 50, 50, 56, 74, 77, 87, 87, 96, 116, 128, 133, 143, 146, 149, 154, 163, 166, 167, 177, 182, 185, 186, 190, 192, 201, 202, 216, 231, 236, 240, 244, 246, 248, 251, 261, 264, 270, 284, 286, 288, 289, 299, 302, 318, 321, 326, 343, 347, 375, 381, 385, 385, 387, 403, 429, 447, 448, 448, 451, 457, 458, 464, 464, 465, 470, 480, 511, 548, 574, 581, 615], "ζ = 1/4*": [13, 15, 20, 25, 28, 34, 34, 36, 43, 44, 46, 48, 56, 58, 61, 70, 76, 81, 84, 88, 99, 113, 127, 130, 142, 143, 148, 149, 154, 158, 169, 173, 181, 185, 196, 197, 200, 202, 205, 217, 219, 228, 235, 239, 243, 244, 251, 255, 270, 271, 279, 287, 293, 294, 301, 302, 315, 316, 330, 348, 349, 376, 382, 383, 385, 385, 407, 432, 439, 444, 449, 450, 456, 459, 462, 464, 467, 475, 482, 507, 555, 573, 588, 611], "ζ = 1/2": [14, 14, 28, 28, 32, 32, 38, 38, 41, 41, 49, 49, 65, 65, 71, 71, 82, 82, 97, 97, 110, 110, 128, 128, 137, 137, 143, 143, 155, 155, 160, 160, 189, 189, 198, 198, 206, 206, 213, 213, 219, 219, 231, 231, 240, 240, 246, 246, 273, 273, 288, 288, 292, 292, 302, 302, 311, 311, 344, 344, 363, 363, 381, 381, 384, 384, 424, 424, 438, 438, 448, 448, 455, 455, 462, 462, 475, 475, 494, 494, 567, 567, 601, 601]}}, "density_of_states": {"bin_width_cm-1": 40, "percent_of_modes": [10, 10, 7, 9, 8, 10, 7, 8, 3, 6, 4, 11, 2, 1, 3, 1]}, "mean_frequency_cm-1": 247, "mean_frequency_by_element_cm-1": {"Tl": 40, "Zr": 247, "F": 289}, "debye_temperature_of_the_mean_frequency_K": 474, "widest_gap_cm-1": 12, "branch_groups": [{"branches": 66, "range_cm-1": [0, 391], "kinetic_energy_percent": {"F": 67, "Tl": 18, "Zr": 15}}, {"branches": 18, "range_cm-1": [403, 616], "kinetic_energy_percent": {"F": 87, "Zr": 13}}], "zero_point_energy_meV_per_atom": 46.0, "vibrational_free_energy_meV_per_atom": {"50 K": 45, "100 K": 40, "200 K": 23, "298 K": -4, "600 K": -127, "1000 K": -347}, "vibrational_entropy_J_per_K_mol_atoms": {"50 K": 5.5, "100 K": 11.7, "200 K": 22.3, "298 K": 30.3, "600 K": 46.4, "1000 K": 58.8}, "isochoric_heat_capacity_J_per_K_mol_atoms": {"50 K": 6.4, "100 K": 11.9, "200 K": 18.6, "298 K": 21.5, "600 K": 24.0, "1000 K": 24.6}, "isochoric_specific_heat_at_298_K_J_per_g_K": 0.385, "mean_on_site_force_constant_N_per_m": {"Tl": 27, "Zr": 430, "F": 118}, "rms_displacement_along_one_axis_at_298_K_Å": null, "rms_displacement_along_one_axis_at_0_K_Å": null, "rms_displacement_by_axis_at_298_K_Å": null}, "structure": {"cell": {"a": 7.311, "b": 7.959, "c": 7.954, "beta": 114.89}, "sites": [["Tl", "4e", 0.0652, 0.0404, 0.3016], ["Zr", "4e", 0.4882, 0.6623, 0.66], ["F", "4e", 0.1955, 0.7073, 0.5974], ["F", "4e", 0.2195, 0.2081, 0.6687], ["F", "4e", 0.3219, 0.0079, 0.9353], ["F", "4e", 0.4811, 0.7106, 0.9314], ["F", "4e", 0.4943, 0.5647, 0.2083]], "relaxed_in": "r²SCAN", "starting_structure": "a measured one from the Crystallography Open Database"}, "ground_state": {"method": "r²SCAN", "program": "dft", "energy_above_hull_meV_per_atom": 0, "magnetic_order": "none"}, "notes_on_the_results": {"notes": ["No mode is imaginary at the wavevectors that were calculated. Between them the interpolation dips to 3i cm⁻¹ in a few modes, which is probably its own error. Calculated directly at q = (1/8, 0, −1/4), where it gave 3i, the lowest mode is 8 cm⁻¹.", "The optical frequencies at Γ are without the shift of the longitudinal modes, which takes none above the highest.", "The zone's boundary is listed only where a wave doubles the cell. The softest mode there has 97% of its kinetic energy on Tl, and moves the atoms mostly along b. Tl moves furthest.", "The displacements are unsettled and may be far off, and the sums at 50 to 200 K are less sure than the rest, since they rest on the longest waves, which the interpolation makes too soft.", "A mode at Γ or on the zone's boundary is too soft, beside the calculation's noise, to be sure of its frequency or that it's real.", "The dispersion's lines are in the reciprocal axes of the conventional cell, and run from Γ up to the wave that doubles the primitive cell. A point with * is interpolated, which is least sure for the lowest branches, and can make a real mode imaginary. At ζ = 0 the longitudinal modes have their shift for that direction. Here the interpolation may well make the lowest modes too soft."]}, "run_times": {"this_property": ["r²SCAN single point (28 atoms, 32 k-points): 33 s on 4 vCPUs (AMD EPYC).", "r²SCAN single point, 211 runs: from 8 s (28 atoms, 32 k-points) to 3.8 min (224 atoms, 6 k-points) on 16 vCPUs, summing to 1.9 h.", "r²SCAN DFPT permittivity and Born charges with their ground state (28 atoms, 24 k-points, further k-points of its own for the field's response): 26 s on 16 vCPUs (AMD EPYC).", "phonopy, phonon spectrum and thermal properties from given force constants (28 atoms): 8 s on 4 vCPUs (AMD EPYC).", "phonopy, phonon density of states from given force constants (28 atoms): 4 s on 4 vCPUs (AMD EPYC).", "phonopy, phonon dispersion from given force constants (28 atoms): 2 s on 4 vCPUs (AMD EPYC).", "Together these used 30 vCPU-hours."]}}